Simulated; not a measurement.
{"formula": "CaHI", "space_group": "P4/nmm", "property": "dielectric response", "method": {"name": "r²SCAN perturbation theory for the field, and r²SCAN+rVV10 finite displacements for the vibrations, at 0 K", "program": "dft", "known_error": "In our tests against measurements, in r²SCAN, electronic permittivities of main-group and closed-shell compounds were typically 4% too high (65 crystals), and static ones under 20 were 4% off (85, mostly measured at room temperature)."}, "notes": ["The indices and the reflectance, at normal incidence, hold well below the gap and above the vibrations, and the polarisability is by Clausius and Mossotti's relation. A single permittivity is a mean over directions, and the single index and the reflectance follow from the mean electronic permittivity. The principal indices are listed lowest first, and the birefringence is their spread.", "Tensors have x along a and y in the plane of a and b, and a Born tensor is that of the atom at its site's listed position, with a row for each direction of the field.", "The listed frequencies are harmonic, at Γ and transverse, with each degenerate set given once. Stability away from Γ wasn't calculated.", "The values leave out spin–orbit coupling.", "The remaining notes are on the crystal's structure and ground state.", "The gap in r²SCAN+rVV10 is typically 20 to 30% too narrow, by our tests.", "With spin–orbit coupling a gap in r²SCAN+rVV10 is usually too narrow, so it needn't be nearer the real one than the gap without."], "structure": {"origin_choice": 2, "cell": {"a": 4.002, "c": 8.773}, "sites": [["Ca", "2c", 0.25, 0.25, 0.1382], ["H", "2a", 0.75, 0.25, 0], ["I", "2c", 0.25, 0.25, 0.6826]], "relaxed_in": "r²SCAN+rVV10", "starting_structure": "a measured one from the Crystallography Open Database"}, "values": {"static_permittivity": 7.88, "electronic_permittivity": 4.19, "ionic_permittivity": 3.69, "refractive_index": 2.05, "principal_refractive_indices": [2.018, 2.061, 2.061], "birefringence": 0.042, "reflectance_below_the_gap": 0.118, "electronic_polarisability_Å3_per_formula_unit": 8.64, "static_permittivity_tensor": [[8.57, 0, 0], [0, 8.57, 0], [0, 0, 6.5]], "electronic_permittivity_tensor": [[4.25, 0, 0], [0, 4.25, 0], [0, 0, 4.07]], "born_charges_e": [{"site": "Ca", "mean": 2.19, "tensor": [[2.33, 0, 0], [0, 2.33, 0], [0, 0, 1.91]]}, {"site": "H", "mean": -1.0, "tensor": [[-1.02, 0, 0], [0, -1.02, 0], [0, 0, -0.96]]}, {"site": "I", "mean": -1.2, "tensor": [[-1.32, 0, 0], [0, -1.32, 0], [0, 0, -0.95]]}], "infrared_active_frequencies_cm-1": [123, 138, 802, 981], "permittivity_that_each_adds": [2.08, 0.58, 0.8, 0.23], "other_optical_frequencies_cm-1": [60, 74, 178, 208, 878, 942], "highest_polar_longitudinal_frequency_cm-1": 1062}, "ground_state": {"method": "r²SCAN+rVV10", "program": "dft", "energy_above_hull_meV_per_atom": 0, "magnetic_order": "none"}, "notes_on_the_results": {"notes": ["Of the 3.69 that the ions add to the mean permittivity, 2.08 comes from the vibration at 123 cm⁻¹ (kinetic energy 74% Ca and 24% I), 0.80 from that at 802 cm⁻¹ (98% H) and 0.58 from that at 138 cm⁻¹ (75% Ca and 24% I). The polar vibrations' mean frequency, weighted by what each adds and taken over inverse squares, is 148 cm⁻¹.", "The lowest optical vibration's kinetic energy is 96% I, and the highest one's 99% H.", "The structure's symmetry forbids piezoelectricity.", "The remaining notes are on the crystal's structure and ground state.", "Its volume ends 5% smaller than in the measured structure from which it began. The calculation leaves out thermal and zero-point expansion."]}, "run_times": {"this_property": ["r²SCAN+rVV10 finite-difference Γ-point phonons with their ground state (6 atoms, 64 k-points): 38 s on 4 vCPUs (AMD EPYC).", "r²SCAN DFPT permittivity and Born charges with their ground state (6 atoms, 64 k-points, further k-points of its own for the field's response): 19 s on 4 vCPUs (AMD EPYC).", "Together these used 3.8 vCPU-minutes."]}}